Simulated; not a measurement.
{"material": "amorphous Al₈₂Zr₁₈ oxide", "nominal_atomic_percent": {"Al": 31.66, "O": 61.39, "Zr": 6.95}, "how_its_cells_were_made": "The learned potential PET-MAD-S 1.6 cooled 6 melts of about 101 atoms (starting temperature 3000 to 3400 K) at 66 to 75 K/ps, with its pressure corrected to DFT's, to 45% of their starting temperature, and then to 300 K in a few ps. VASP, in r²SCAN+rVV10 without spin, then relaxed each glass's atoms and volume at 0 K. Springs kept the hot anions from pairing. So fast a quench leaves more disorder than a real glass has, and the composition may really crystallise or unmix.", "cell": "Number 6 of 6. One cell's values scatter about the glass's.", "atoms_in_the_cell": {"Al": 32, "O": 62, "Zr": 7}, "structure": {"method": "A learned potential's quench, last relaxed in r²SCAN+rVV10 by our DFT code.", "cubic_cell_side_angstrom": 10.323, "positions_angstrom": {"Al": [[1.27, 1.37, 3.47], [7.59, 9.16, 8.26], [2.13, 1.71, 0.69], [8.2, 4.62, 7.92], [5.15, 9.31, 3.26], [7.42, 10.07, 5.58], [2.05, 8.7, 8.18], [10.15, 3.43, 9.98], [4.34, 1.96, 4.02], [1.04, 8.72, 1.8], [8.98, 7.14, 7.11], [1.46, 3.68, 5.86], [9.15, 5.05, 4.8], [7.06, 1.28, 2.79], [3.42, 7.19, 2.98], [2.82, 4.02, 2.78], [5.97, 4.28, 2.94], [3.63, 8.25, 5.62], [4.58, 1.73, 9.84], [10.09, 8.67, 4.89], [2.54, 3.96, 8.56], [4.79, 10.19, 7.81], [9.86, 0.66, 1.32], [8.4, 1.8, 7.9], [6.98, 3.95, 0.33], [7.04, 10.32, 0.12], [9.23, 1.76, 4.87], [1.54, 6.36, 6.02], [5.55, 2.83, 7.07], [4.22, 9.27, 0.22], [9.6, 6.57, 2.54], [9.0, 3.44, 2.64]], "O": [[9.25, 8.58, 8.14], [2.64, 3.96, 4.53], [5.26, 7.28, 2.92], [9.36, 3.24, 8.42], [3.5, 0.59, 0.56], [0.53, 6.83, 1.2], [3.08, 2.77, 9.85], [6.21, 8.98, 4.64], [6.24, 5.15, 1.45], [8.63, 3.4, 4.56], [9.94, 4.89, 3.0], [7.99, 0.6, 1.45], [1.19, 4.54, 9.75], [2.01, 2.68, 7.25], [1.94, 2.66, 2.2], [5.9, 5.23, 4.42], [8.02, 0.53, 9.04], [0.39, 1.81, 0.17], [8.16, 5.6, 6.3], [6.03, 2.52, 0.09], [8.74, 0.97, 6.41], [4.99, 7.3, 10.12], [8.41, 8.57, 5.59], [5.49, 0.01, 9.58], [2.84, 1.2, 4.31], [0.66, 2.26, 5.1], [0.36, 4.99, 5.64], [4.48, 3.38, 2.89], [0.13, 8.06, 3.26], [2.85, 6.55, 4.64], [6.45, 9.98, 7.1], [9.81, 1.83, 2.84], [10.05, 9.3, 0.68], [1.31, 7.58, 9.3], [7.22, 3.04, 7.41], [0.09, 7.36, 6.02], [1.3, 10.2, 7.82], [6.99, 7.45, 7.51], [3.56, 5.4, 9.16], [2.81, 8.15, 1.39], [2.97, 5.63, 2.08], [8.77, 3.74, 0.76], [4.86, 6.93, 6.22], [3.66, 9.05, 8.81], [4.97, 2.79, 5.43], [7.18, 3.03, 2.6], [7.9, 0.72, 4.19], [8.39, 6.87, 1.26], [9.24, 6.02, 8.54], [5.64, 9.28, 1.5], [5.42, 0.8, 3.25], [4.64, 1.66, 7.99], [2.4, 7.75, 6.77], [3.77, 9.93, 6.35], [8.3, 6.46, 3.92], [3.57, 8.8, 3.89], [1.23, 0.19, 2.1], [5.03, 4.51, 7.3], [6.88, 5.06, 9.17], [2.46, 5.02, 6.88], [7.44, 8.57, 10.0], [0.59, 10.21, 4.87]], "Zr": [[1.94, 0.8, 6.27], [4.17, 4.95, 5.51], [9.53, 7.6, 9.95], [2.28, 6.25, 0.17], [5.37, 6.25, 8.37], [6.41, 7.24, 1.2], [6.78, 7.08, 5.16]]}}, "density": {"method": "The volume that VASP's r²SCAN+rVV10 gave after the learned potential's quench.", "known_error": "It was 4% from the measured density (root mean square) in 45 oxide glasses and dense films.", "g_per_cm3": 3.76}, "thermal_conductivity": {"method": "Calculated by the harmonic theory of Allen and Feldman, in r²SCAN+rVV10 without spin, by our plane-wave PAW DFT code. That relaxed the cell's atoms again at its volume, to 0.003 eV/Å, and found its force constants by perturbation theory, at 500 eV and Γ. They were interpolated to 4×4×4 wavevectors, with the long-ranged forces of the Born charges. A mode's diffusivity sums its couplings to the others by the heat flux, and we gave that sum's delta function a Gaussian's standard deviation of 1.5 meV, which is four spacings of the lower half of the modes. The modes have Bose–Einstein statistics, and the structure is frozen at every temperature. Anharmonicity, the long free paths of sound waves, any electrons' heat and a film's interfaces are left out.", "known_error": "It usually reads low, and it failed its check on films. For about 55 bulk oxide glasses at room temperature, it gave a median 0.8 of the measured value, and 0.65 to 1.1 for eight in ten. About a quarter of those were measured as diffusivities, which we multiplied by our own heat capacities. For 19 oxide and nitride films the median was 0.8 too, but that range was 0.5 to 1.6, and it predicted the changes between one laboratory's films no better than assuming none. In–Zn and In–Ga–Zn oxides read 0.45 to 0.75, and no oxide of Hf or Zr could be checked. Other temperatures are nearly unchecked, and the cold values can be much lower still, as Si₃N₄'s was at 100 K.", "at_300_k_w_per_m_k": 1.35, "along_x_y_and_z_at_300_k_w_per_m_k": [1.31, 1.36, 1.37], "by_temperature_w_per_m_k": {"100 K": 0.512, "150 K": 0.807, "200 K": 1.04, "250 K": 1.22, "300 K": 1.35, "400 K": 1.52, "500 K": 1.61, "600 K": 1.67}}, "dielectric_response": {"method": "Perturbation theory in r²SCAN+rVV10 by our DFT code, on a shifted 2×2×2 mesh, with the ions' part from the harmonic modes at Γ. One soft mode can dominate that part in a cell.", "known_error": "These weren't themselves checked against measurements. In 356 oxide cells both constants were a median 2% above those of a method in VASP, whose static constant erred by about 25% against measured oxides. That one was 1.6 to 1.8 times too high for five of nine films with much La or Zr, and only 0.4 to 0.6 of the four highest measured constants, those of Nb₂O₅, SrTa₂O₆, LaLuO₃ and a bismuth borate.", "electronic_dielectric_constant": 3.23, "static_dielectric_constant": 11.7, "mean_born_charges_e": {"Al": 2.86, "O": -2.0, "Zr": 4.63}}, "run_times": ["r²SCAN+rVV10 relaxation, perturbation theory with a field and Allen–Feldman sums in our DFT code (101 atoms): 353 s on 16 vCPUs (AMD EPYC)."]}